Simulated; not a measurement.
{"formula": "LaRuGe2Si", "space_group": "I4mm", "property": "Bader charges", "method": {"name": "r²SCAN, with Bader's analysis of the density", "program": "our DFT code", "known_error": "In our tests on over 100 crystals, our DFT code's and VASP's mean charges of an element differed by 0.01 e in the median, and by about 0.3 e at most, in perchlorates, where our DFT code's match a calculation with all the electrons."}, "notes": ["A Bader charge is not an oxidation state: in a salt it's usually smaller, and in an alloy it also counts how the atoms share the space.", "Our own script averages the atoms' charges, and gives any maximum of the density on a bond between two like atoms of a non-metal or metalloid to those atoms.", "Electrons between the atoms, as in an electride, count as an atom's unless the density has a maximum there."], "structure": {"cell": {"a": 4.405, "c": 9.967}, "sites": [["La", "2a", 0, 0, 0], ["Ru", "2a", 0, 0, 0.3471], ["Ge", "4b", 0, 0.5, 0.2394], ["Si", "2a", 0, 0, 0.577]], "relaxed_in": "r²SCAN", "starting_structure": "a calculated one from the Open Quantum Materials Database"}, "values": {"mean_charges_e": {"La": 1.56, "Ru": -0.96, "Ge": -0.2, "Si": -0.19}, "mean_basin_volumes_Å3": {"La": 21.2, "Ru": 20.4, "Ge": 18.4, "Si": 18.3}}, "ground_state": {"method": "r²SCAN", "program": "our DFT code", "energy_above_hull_meV_per_atom": 66, "magnetic_order": "none"}, "run_times": {"this_property": ["Our DFT code, r²SCAN single point with Bader charges (5 atoms, 972 k-points): 19 s on 4 vCPUs (AMD EPYC)."]}}